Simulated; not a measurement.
{"formula": "LiFe6Ge6", "space_group": "P6/mmm", "property": "altermagnetism and spin splitting", "method": {"name": "r²SCAN", "program": "dft", "known_error": "Its classing of a given order agreed with a second analysis for all 137 antiferromagnets in our tests, so it is as sure as the calculated order and structure."}, "notes": ["The remaining notes are on the crystal's structure and ground state.", "r²SCAN can give a metal moments that are too large, or that the real one lacks, and can choose the wrong order."], "values": {"is_altermagnet": false, "largest_spin_moment_within_a_sphere_μB": 2.41, "best_other_order_less_best_altermagnet_meV_per_magnetic_atom": -74}, "structure": {"cell": {"a": 8.71, "c": 8.076}, "sites": [["Li", "1a", 0, 0, 0], ["Li", "2d", "1/3", "2/3", 0.5], ["Fe", "6i", 0.5, 0, 0.2446], ["Fe", "12o", 0.1667, 0.3334, 0.2528], ["Ge", "2e", 0, 0, 0.3416], ["Ge", "4h", "1/3", "2/3", 0.1597], ["Ge", "6j", 0.3244, 0, 0], ["Ge", "6k", 0.3422, 0, 0.5]], "relaxed_in": "r²SCAN", "starting_structure": "a measured one from the Crystallography Open Database"}, "ground_state": {"method": "r²SCAN", "program": "dft", "energy_above_hull_meV_per_atom": 0, "magnetic_order": "antiferromagnetic"}, "notes_on_the_results": {"notes": ["In the calculated order, spins are parallel out to 2.52 Å, and opposed in all of the Fe1–Fe1 pairs at 3.95 Å and in all of the Fe2–Fe2 pairs at 3.99 Å. An element's sites are numbered as they come in the structure. The real crystal's pattern can be another.", "It isn't an altermagnet, since an inversion takes one spin's atoms to the other's, which makes the two spins' bands the same at every k-point. Of the orders that were searched, the best altermagnet lies 74 meV per Fe higher. That compares the best order of each sort on the structure and k-points of the search's rougher runs, and so leaves out what each gains by relaxing."]}}